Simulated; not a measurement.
{"formula": "KNbOCl4", "space_group": "C2", "property": "band gap under pressure", "method": {"name": "r²SCAN+rVV10, from cells of slightly less and more volume with the shape and atoms relaxed, at 0 K", "program": "dft", "known_error": "In our tests of r²SCAN on nine mostly stiff crystals without moments, the gap's dE/d ln V was on average 1.0 eV from the measured one and its dE/dP 7 meV per GPa, though a soft crystal's error per GPa can be many times that."}, "notes": ["Its molecules, chains or layers are only weakly bound to one another, so the modulus, and any slope per GPa, is rough.", "The remaining notes are on the crystal's structure and ground state.", "The gap of a halide in r²SCAN+rVV10 is typically 25 to 35% too narrow, by our tests."], "structure": {"cell": {"a": 12.165, "b": 3.996, "c": 7.144, "beta": 107.76}, "sites": [["K", "2a", 0, 0, 0], ["Nb", "2b", 0, 0.5613, 0.5], ["O", "2b", 0, 1.0016, 0.5], ["Cl", "4c", 0.1415, 0.493, 0.3334], ["Cl", "4c", 0.1463, 0.4933, 0.8106]], "relaxed_in": "r²SCAN+rVV10", "starting_structure": "a calculated one, made by putting other elements into a structure from the Materials Project or the Crystallography Open Database and relaxing it with the learned potential PET-OMat"}, "values": {"gap_slope_with_pressure_meV_per_GPa": -64.5, "gap_slope_with_log_volume_eV": 1.12, "least_direct_gap_slope_with_log_volume_eV": 1.14, "hydrostatic_bulk_modulus_GPa": 17.4}, "ground_state": {"method": "r²SCAN+rVV10", "program": "dft", "energy_above_hull_meV_per_atom": 0, "band_gap_eV": 2.82, "magnetic_order": "none"}, "notes_on_the_results": {"notes": ["With 2% less and more volume (steps of 0.02 in ln V), and the shape and atoms relaxed, the pressure changes by +0.38 and −0.32 GPa, which is a bulk modulus of 17.4 GPa. Each 1% of volume changes a by 0.62%, b by 0.11% and c by 0.24%, and the angles too.", "The r²SCAN+rVV10 gap changes by −24 meV when squeezed and by +21 meV when stretched, so dE/d ln V is 1.12 eV and dE/dP is −64.5 meV per GPa.", "The least direct gap changes by −24 meV when squeezed and by +21 meV when stretched, so its dE/d ln V is 1.14 eV and its dE/dP is −65.3 meV per GPa."]}, "run_times": {"this_property": ["r²SCAN+rVV10 relaxation in a fixed cell, 9 runs (7 atoms, 225 k-points): from 11 s (2 steps) to 23 s (5 steps) on 16 vCPUs (Intel Xeon), summing to 2.4 min.", "r²SCAN+rVV10 single point with band energies, 3 runs (7 atoms, 72 k-points): from 17 s (bands at 64 k-points) to 18 s (bands at 77 k-points) on 4 vCPUs (Intel Xeon), summing to 52 s.", "Together these used 42 vCPU-minutes."]}}